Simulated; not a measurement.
{"formula": "CaZrSiO5", "space_group": "C2/c", "property": "phonon spectrum", "method": {"name": "harmonic phonons by finite displacements in r²SCAN", "program": "Our DFT code for the forces and phonopy 4.13 for the interpolation, with our own scripts for the force constants and sums", "known_error": "In our tests of r²SCAN, 11 of 136 crystals with a measured structure had an imaginary mode, and in 7 crystals whose lowest mode was at 20i to 73i cm⁻¹, VASP's lay within 9 cm⁻¹ of it."}, "notes": ["The force constants are from frozen waves at 6 distinct wavevectors, on a superlattice that is at least 11 Å across.", "The LO–TO splitting is from Born charges and ε∞ found by perturbation theory in our DFT code with r²SCAN.", "The optical frequencies at Γ are without the shift of the longitudinal modes.", "The zone's boundary is listed only where a wave doubles the cell.", "The dispersion's lines are in the reciprocal axes of the conventional cell, and run from Γ up to the wave that doubles the primitive cell. A point with * is interpolated, which is least sure for the lowest branches, and can make a real mode imaginary. At ζ = 0 the longitudinal modes have their shift for that direction.", "A negative frequency is an imaginary one.", "Wavevectors q are in the reciprocal axes of the conventional cell. After ≡ comes the shortest equivalent one.", "The remaining notes are on the crystal's structure and ground state.", "The gap in r²SCAN is typically 20 to 30% too narrow, by our tests."], "caution": "Some of these results are doubtful; see the notes after them.", "structure": {"cell": {"a": 6.745, "b": 8.947, "c": 7.383, "beta": 113.17}, "sites": [["Ca", "4e", 0, 0.3353, 0.25], ["Zr", "4a", 0, 0, 0], ["Si", "4e", 0, 0.6792, 0.25], ["O", "4e", 0, 0.0881, 0.25], ["O", "8f", 0.1081, 0.2147, 0.6318], ["O", "8f", 0.1734, 0.4343, 0.9072]], "relaxed_in": "r²SCAN", "starting_structure": "a calculated one from the Alexandria database"}, "values": {"has_imaginary_modes": true, "most_imaginary_frequency_cm-1": -73, "most_imaginary_at": "q = (1, 0, 0) ≡ (0, 1, 0)", "highest_frequency_cm-1": 1007, "optical_frequencies_at_gamma_cm-1": [-61, -32, 118, 123, 137, 163, 169, 173, 190, 206, 231, 234, 247, 258, 277, 278, 285, 297, 300, 302, 310, 332, 340, 369, 386, 426, 428, 485, 506, 519, 519, 533, 537, 548, 558, 569, 744, 842, 856, 864, 874, 878, 894, 910, 972], "highest_longitudinal_frequency_at_gamma_cm-1": 1002, "frequencies_at_zone_boundary_cm-1": {"q = (1, 0, 0) ≡ (0, 1, 0)": [-73, -35, 87, 100, 131, 143, 145, 158, 178, 186, 194, 206, 214, 221, 231, 255, 255, 255, 272, 273, 284, 287, 305, 318, 351, 357, 365, 372, 429, 471, 495, 503, 517, 518, 541, 556, 558, 566, 567, 738, 862, 866, 874, 876, 876, 916, 942, 1005], "q = (1/2, 1/2, 0)": [-66, -17, 74, 88, 111, 138, 159, 161, 178, 180, 189, 193, 205, 213, 229, 239, 244, 247, 264, 269, 274, 320, 323, 329, 344, 365, 374, 381, 436, 450, 474, 500, 518, 534, 543, 548, 554, 559, 587, 753, 850, 864, 878, 882, 885, 897, 939, 1003], "q = (1/2, 1/2, 1/2)": [-35, -21, 91, 117, 118, 133, 147, 159, 170, 183, 188, 190, 215, 221, 226, 244, 248, 259, 274, 282, 303, 309, 314, 332, 336, 337, 377, 379, 426, 452, 481, 481, 500, 534, 537, 552, 571, 581, 682, 715, 858, 861, 869, 869, 896, 897, 937, 1003], "q = (1, 0, 1/2) ≡ (0, 1, 1/2)": [-28, -28, 121, 121, 132, 132, 165, 165, 171, 171, 186, 186, 226, 226, 250, 250, 258, 258, 277, 277, 282, 282, 323, 323, 331, 331, 380, 380, 450, 450, 486, 486, 516, 516, 541, 541, 574, 574, 682, 682, 863, 863, 874, 874, 891, 891, 977, 977], "q = (0, 0, 1/2)": [-12, -12, 75, 75, 109, 109, 140, 140, 159, 159, 205, 205, 215, 215, 243, 243, 252, 252, 300, 300, 306, 306, 318, 318, 332, 332, 392, 392, 415, 415, 493, 493, 525, 525, 539, 539, 566, 566, 711, 711, 850, 850, 871, 871, 902, 902, 978, 978]}, "dispersion_cm-1": {"(ζ, 0, 0)": {"ζ = 0": [-61, -30, 0, 0, 0, 121, 123, 137, 163, 169, 176, 206, 218, 231, 238, 247, 258, 278, 285, 290, 297, 300, 310, 332, 340, 369, 386, 420, 426, 428, 487, 506, 519, 522, 533, 537, 558, 565, 569, 744, 856, 864, 868, 878, 894, 910, 972, 978], "ζ = 1/2*": [-51, -45, 73, 92, 116, 140, 156, 164, 176, 179, 182, 196, 211, 215, 220, 232, 233, 264, 274, 296, 300, 310, 318, 319, 342, 352, 367, 387, 439, 445, 482, 496, 511, 514, 532, 553, 558, 572, 583, 754, 852, 865, 875, 877, 894, 897, 963, 980], "ζ = 1": [-73, -35, 87, 100, 131, 143, 145, 158, 178, 186, 194, 206, 214, 221, 231, 255, 255, 255, 272, 273, 284, 287, 305, 318, 351, 357, 365, 372, 429, 471, 495, 503, 517, 518, 541, 556, 558, 566, 567, 738, 862, 866, 874, 876, 876, 916, 942, 1005]}, "(0, ζ, 0)": {"ζ = 0": [-61, -32, 0, 0, 0, 118, 123, 137, 163, 169, 173, 190, 206, 234, 234, 247, 265, 277, 278, 285, 300, 302, 310, 321, 336, 340, 369, 420, 428, 484, 485, 506, 519, 533, 537, 548, 558, 567, 569, 744, 842, 864, 871, 874, 878, 910, 972, 1002], "ζ = 1/2*": [-71, -36, 57, 79, 123, 147, 149, 152, 162, 171, 175, 199, 210, 225, 226, 232, 248, 261, 264, 276, 294, 299, 314, 327, 344, 352, 372, 398, 429, 473, 486, 511, 518, 535, 537, 550, 558, 567, 568, 739, 850, 868, 871, 872, 876, 916, 958, 1005], "ζ = 1": [-73, -35, 87, 100, 131, 143, 145, 158, 178, 186, 194, 206, 214, 221, 231, 255, 255, 255, 272, 273, 284, 287, 305, 318, 351, 357, 365, 372, 429, 471, 495, 503, 517, 518, 541, 556, 558, 566, 567, 738, 862, 866, 874, 876, 876, 916, 942, 1005]}, "(0, 0, ζ)": {"ζ = 0": [-61, 0, 0, 0, 49, 123, 123, 137, 163, 169, 178, 206, 209, 231, 241, 256, 258, 278, 285, 297, 300, 302, 310, 323, 332, 340, 369, 386, 426, 428, 492, 506, 519, 533, 537, 546, 558, 569, 673, 744, 843, 856, 864, 878, 894, 910, 972, 980], "ζ = 1/4*": [-52, 37, 44, 60, 85, 118, 119, 143, 159, 168, 191, 197, 218, 227, 237, 252, 252, 269, 287, 299, 302, 309, 316, 323, 328, 338, 378, 389, 422, 423, 489, 508, 514, 531, 540, 543, 560, 569, 685, 735, 845, 853, 867, 875, 897, 907, 974, 980], "ζ = 1/2": [-12, -12, 75, 75, 109, 109, 140, 140, 159, 159, 205, 205, 215, 215, 243, 243, 252, 252, 300, 300, 306, 306, 318, 318, 332, 332, 392, 392, 415, 415, 493, 493, 525, 525, 539, 539, 566, 566, 711, 711, 850, 850, 871, 871, 902, 902, 978, 978]}}, "density_of_states": {"bin_width_cm-1": 100, "percent_of_modes": [3, 17, 19, 15, 8, 14, 1, 2, 11, 5, 0], "percent_imaginary": 3.8}, "mean_frequency_cm-1": null, "zero_point_energy_meV_per_atom": null, "vibrational_entropy_J_per_K_mol_atoms": null, "isochoric_heat_capacity_J_per_K_mol_atoms": null}, "ground_state": {"method": "r²SCAN", "program": "our DFT code", "energy_above_hull_meV_per_atom": 21, "magnetic_order": "none"}, "notes_on_the_results": {"notes": ["There are imaginary modes at 6 of the 6 wavevectors that were calculated. The lowest calculated mode is 73i cm⁻¹ at the zone-boundary point q = (1, 0, 0) ≡ (0, 1, 0). It has 79% of its kinetic energy on Ca and 12% on O, and moves the atoms mostly along c. Ca moves furthest. So the crystal would distort at 0 K, unless zero-point motion prevents it. Heat can make such a structure stable, which harmonic phonons can't show.", "The sums over the modes don't count as values, since they need every mode to be real. With every imaginary mode, which is 3.8% of all, taken as a real one of the same size, the sums over the zone give a mean frequency of 414 cm⁻¹, a zero-point energy of 77.0 meV per atom, and at 298 K an entropy of 18.7 and a heat capacity of 17.8 J/(K·mol of atoms). The lowest gap in the spectrum runs from 755 to 842 cm⁻¹."]}, "run_times": {"this_property": ["Our DFT code, r²SCAN single point, 31 runs (16 atoms, 4×4×4 k-mesh): 13 to 20 s each on 4 vCPUs (AMD EPYC), summing to 8.6 min.", "Our DFT code, r²SCAN single point, 92 runs (32 atoms, 32 k-points): 10 to 20 s each on 16 vCPUs, summing to 20 min.", "Our DFT code, r²SCAN DFPT permittivity and Born charges with their ground state (16 atoms, 45 k-points, further k-points of its own for the field's response): 11 s on 16 vCPUs (AMD EPYC).", "phonopy, phonon spectrum and thermal properties from given force constants (16 atoms): 5 s on 4 vCPUs (AMD EPYC).", "phonopy, phonon density of states from given force constants (16 atoms): 2 s on 4 vCPUs (AMD EPYC).", "phonopy, phonon dispersion from given force constants (16 atoms): 1 s on 4 vCPUs (AMD EPYC).", "Together these used 5.9 vCPU-hours."]}}